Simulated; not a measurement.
{"step": "AlCpI* → AlI* + (Cp)*", "abbreviations": {"Cp": "cyclopentadienyl, C5H5"}, "face": "NiAl(110)", "about": "Part of a network of reactions for the thermal atomic layer deposition of NiAl on itself. The slab was cut from the crystal at rev-vdW-DF2's lattice (a = 2.881 Å), and is 6.2 Å thick, with its lowest 50% of atoms held and Al and Ni outermost. In rev-vdW-DF2 it had the lowest surface energy of 8 endings of 5 low-index faces that aren't polar, each in its smallest cell, at chemical potentials midway between those of the film's equilibria with its two neighbouring solids. In rev-vdW-DF2's tests of this slab with Cl, CO and an adatom, a finer k-mesh than the energies' moved an energy of adsorption by up to 0.02 eV (1.2%), a wider cell (where the site was the same) by 0.01 eV (1.1%), and more held layers by 0.04 eV (2.9%), where the percentages are of those energies' mean size.", "method": "Plane-wave PAW DFT in our DFT code. rev-vdW-DF2 made the structures and vibrations, from starts that learned potentials proposed, and r²SCAN+rVV10, optB88-vdW and RPBE are single points on those structures. optB88-vdW is close kin to rev-vdW-DF2, so their agreement shows little, and RPBE has no dispersion, so it binds large fragments too weakly. A star marks what is adsorbed. Each fragment is alone in its cell on a clean face, where a film that grows is crowded and rough. Energies are electronic, with no zero-point energy unless they say so. The slab is Al32Ni32, with its lowest 32 atoms held, in a cell of 0.94 nm² by 25 Å, with a dipole correction. Its k-mesh is 2×2 shifted for structures and 3×3 for energies, which are extrapolated from a Gaussian smearing of 0.2 eV. Each energy had a search for lower electronic states. rev-vdW-DF2's also tested for a magnet, and the other methods have spin only where it found one. Wavenumbers are with the slab held still, so by the reduced mass the stretch of a bond to one of its atoms is too low, by up to about half where that atom is much the lighter. Reactants and products are each at their lowest found, and apart, from runs that aren't among those timed here. Atoms count as bonded within 1.22 times the sum of their covalent radii plus 0.1 Å, and hollows of different stacking aren't told apart.", "search": "The learned potential PET-MAD began 32 scans, and refined the lowest, which it also tried at 24 other places. Another learned potential climbed from 32 copies of the lowest tops. DFT tried 3 of the lowest paths, and a lower one may exist. Moves between sites and conformers are taken to be faster than the step. One calculator jumped between all these structures, which is the likely cause of any warning on its trajectory's energy.", "known_errors": ["Against 15 barriers of small molecules on Ru, Rh, Ir and NiAl, derived from measurements (three are those of functionals that match molecular beams, one of them RPBE), the mean absolute error was 0.41 eV (46% of the mean size) in rev-vdW-DF2, 0.50 (55%) in r²SCAN+rVV10, 0.35 (39%) in optB88-vdW and 0.16 (18%) in RPBE. On average rev-vdW-DF2 put the 7 from the gas 0.56 eV (77%) too low, the 5 splittings on the surface 0.29 eV (31%) too low and the 3 recombinations 0.28 eV (22%) too high. In rev-vdW-DF2, 29 differences between them of over 0.2 eV (0.87 on average) were 58% off, and 86% had the right sign. So rev-vdW-DF2 missed our pass mark (0.2 eV and 25%, with differences under 50% off and 85% right in sign). RPBE met it. Trends between faces are barely tested. No measured case had a halogen, a precursor or a large ligand, or was on Mo or a silicide.", "In all 26 whole reactions that were checked against tabulated enthalpies (of metal halides, carbonyls and RuO₄), all four methods put the way from the gaseous precursor to the film too far uphill, by a mean 1.6 to 1.9 eV a molecule (47% to 57% of the mean size). Their spread doesn't show this error, and how it's shared among the steps is unknown.", "A random 162 steps were searched again on PET-MAD alone, about three times as hard and from another seed. In rev-vdW-DF2 its top was over 0.1 eV lower (about 14% of a typical barrier) in 24, and that much higher in 11. Only 10 of the lower ones were converged saddles that lead to the products, and those were at most 0.5 eV lower.", "As a test of the program alone, VASP made r²SCAN+rVV10 single points on the same structures for 1099 steps of smaller fragments without spin. Its barriers differed from our DFT code's by a mean 0.004 eV (0.6% of their mean size), and by at most 0.03."], "outcome": "The top is a saddle that was converged on DFT's forces, with a negative curvature along its mode. DFT relaxations from its two sides gave the structures before and after it. Those could stop at 0.05 eV/Å, so either may be a shelf and no true minimum.", "top_above_the_reactants_eV": {"r²SCAN+rVV10": 0.52, "optB88-vdW": 0.77, "RPBE": 0.97}, "reaction_energy_eV": {"rev-vdW-DF2": 0.18, "r²SCAN+rVV10": 0.0, "optB88-vdW": 0.34, "RPBE": 0.43, "range": "0.43 eV, 181% of their mean size (0.34 eV without RPBE)", "signs": "too near zero to tell"}, "rates": {"about": "By transition-state theory, at kT/h over the highest in free energy of the top and the two sides, with no tunnelling, diffusion or count of equivalent paths. Where two fragments meet, a constant is per site, and is to be multiplied by both coverages. The adsorbate's atoms vibrate harmonically on a rigid slab, with imaginary modes and those under 50 cm⁻¹ raised to that, which understates the entropy of what is loosely bound.", "°C": [200, 300, 400], "forward": {"rev-vdW-DF2_zero_point_change_to_the_top_eV": -0.05, "rev-vdW-DF2_prefactor_over_the_top_at_300_°C_per_s": "2.5e+11", "log10_rate_constant_per_s": {"rev-vdW-DF2": [5.2, 6.3, 7.1], "r²SCAN+rVV10": [6.4, 7.3, 7.9], "optB88-vdW": [3.7, 5.1, 6.0], "RPBE": [1.6, 3.3, 4.5], "range": [4.8, 4.0, 3.4], "range_without_RPBE": [2.7, 2.2, 1.9]}}, "backward": {"rev-vdW-DF2_zero_point_change_to_the_top_eV": -0.01, "rev-vdW-DF2_prefactor_over_the_top_at_300_°C_per_s": "3.8e+12", "log10_rate_constant_per_s": {"rev-vdW-DF2": [7.9, 8.7, 9.3], "r²SCAN+rVV10": [7.2, 8.1, 8.8], "optB88-vdW": [8.1, 8.9, 9.4], "RPBE": [7.0, 8.0, 8.7], "range": [1.1, 0.9, 0.7], "range_without_RPBE": [0.9, 0.8, 0.6]}}}, "in_rev-vdW-DF2": {"apart": {"AlCpI*": "Al to 2 Al and 2 Ni; I to 1 Al", "AlI*": "Al to 2 Al and 2 Ni", "(Cp)*": "C to 1 Ni (×2); C to 1 Al; C to 1 Al and 1 Ni (×2)"}, "along_the_path": {"before": {"eV_against_the_top_on_the_structures_mesh": -0.4, "parting_Al1–C6_Å": 2.3, "bonded": "Al to 2 Al and 2 Ni; C to 1 Al and 1 Ni (×2); C to 1 Ni (×2); C to 1 Al"}, "top": {"eV_against_the_top_on_the_structures_mesh": 0.0, "parting_Al1–C6_Å": 3.59, "bonded": "Al to 2 Al and 1 Ni; C to 1 Al and 1 Ni (×2); C to 1 Ni (×2); C to 1 Al"}, "after": {"eV_against_the_top_on_the_structures_mesh": -0.53, "parting_Al1–C6_Å": 3.89, "bonded": "Al to 2 Al and 2 Ni; C to 1 Al and 1 Ni (×2); C to 1 Ni (×2); C to 1 Al"}}, "at_the_top": {"bonds_to_the_slab_Å": {"Al1–Ni(s)": [2.21], "Al1–Al(s)": [2.71, 2.84], "C2–Ni(s)": [2.21], "C2–Al(s)": [2.45], "C4–Ni(s)": [2.13], "C6–Al(s)": [2.16], "C8–Ni(s)": [2.17], "C10–Ni(s)": [2.19], "C10–Al(s)": [2.49]}, "own_bonds_Å": {"C2–C4": 1.43, "C4–C6": 1.46, "C6–C8": 1.46, "C2–C10": 1.48, "C8–C10": 1.43, "Al1–I12": 2.51}, "bader_charge_e": -0.44, "bader_charges_e": {"Al1": 1.17, "C2": -0.26, "C4": -0.12, "C6": -0.42, "C8": -0.13, "C10": -0.24, "I12": -0.7}, "work_function_eV": {"clean": 4.89, "with_it": 4.34}, "d_band_centre_of_the_bonded_atoms_when_clean_eV": -1.53, "largest_move_of_a_slab_atom_Å": 0.23, "wavenumbers_cm-1": "13 22 52 90 116 124 126 142 195 271 283 441 547 552 685 745 760 763 772 870 875 926 952 979 1031 1034 1216 1269 1273 1337 1348 3062 3063 3077 3094 3097", "structure_Å": "Al1 0.00 0.00 1.85; C2 -3.39 4.85 1.91; H3 -3.78 5.79 2.30; C4 -2.01 4.48 2.02; H5 -1.25 5.14 2.43; C6 -1.93 3.02 2.11; H7 -1.17 2.55 2.74; C8 -3.29 2.51 2.03; H9 -3.58 1.54 2.44; C10 -4.20 3.61 1.92; H11 -5.21 3.58 2.33; I12 -0.20 -0.01 4.35; Al(s) 1.93 0.25 -0.04; Al(s) 0.22 -2.05 -0.10; Ni(s) -0.68 0.24 -0.23; Al(s) -4.84 4.97 -0.06; Ni(s) -2.31 5.08 0.00; Al(s) -1.44 2.56 0.05; Ni(s) -4.07 2.55 0.01"}}, "doubts": ["Some of these results are doubtful; see the notes after them."], "notes_on_the_results": {"doubts": ["On a rigid slab the saddle has no imaginary mode, so its lowest one is left out of the rates."]}, "run_times": ["a search for a fragment's poses with the learned potential PET-MAD (76 atoms): 558 s on 16 vCPUs (AMD EPYC).", "a search for a step's saddles with the learned potential PET-MAD (76 atoms): 1,440 s on 16 vCPUs (AMD EPYC).", "rev-vdW-DF2 search for a saddle and its ends in our DFT code, with the learned potential PET-MAD choosing the steps, 2 runs (76 atoms): 351 to 855 s each on 16 vCPUs (AMD EPYC).", "rev-vdW-DF2 relaxation of a slab in our DFT code (64 atoms): 23 s on 16 vCPUs (AMD EPYC).", "rev-vdW-DF2 single point on a slab in our DFT code, with a search for lower electronic states, 3 runs (64 to 76 atoms): 12 to 330 s each on 16 vCPUs (AMD EPYC, Intel Xeon).", "r²SCAN+rVV10 single point on a slab in our DFT code, with a search for lower electronic states, 2 runs (64 to 76 atoms): 68 to 154 s each on 16 vCPUs (AMD EPYC).", "optB88-vdW single point on a slab in our DFT code, with a search for lower electronic states, 2 runs (64 to 76 atoms): 25 to 52 s each on 16 vCPUs (AMD EPYC).", "RPBE single point on a slab in our DFT code, with a search for lower electronic states, 2 runs (64 to 76 atoms): 17 to 38 s each on 16 vCPUs (AMD EPYC).", "searches for saddles and their ends with a learned potential, and not DFT (76 atoms): 30 s on one shared H100.", "rev-vdW-DF2 force constants of an adsorbate by finite differences in our DFT code, 2 runs (76 atoms): 428 to 454 s each on 16 vCPUs (AMD EPYC)."]}